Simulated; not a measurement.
{"formula": "CoAsP", "space_group": "P2_1/c", "property": "electric field gradients and quadrupole couplings", "method": {"name": "r²SCAN", "program": "dft", "known_error": "In our tests on 74 crystals, 83 quadrupole couplings of various elements lay typically 10% from the measured ones, and within 25% four times in five, though small ones can be far off."}, "notes": ["The gradients are for atoms at rest. Vzz is the tensor's principal value of largest size. A coupling is the size of eQVzz/h, for the isotope's tabulated quadrupole moment Q (Stone, IAEA, INDC(NDS)-0833, 2021)."], "caution": "Some of these results are doubtful; see the notes after them.", "values": {"sites": {"Co": {"Vzz_1e21_V_per_m2": -4.08, "asymmetry": 0.84, "isotope": "59Co", "quadrupole_coupling_size_MHz": 41.4, "highest_NQR_line_MHz": 8.2}, "As": {"Vzz_1e21_V_per_m2": -8.65, "asymmetry": 0.39, "Vzz_axis": "towards a neighbouring Co", "isotope": "75As", "quadrupole_coupling_size_MHz": 65.1, "highest_NQR_line_MHz": 33.4}, "P": {"Vzz_1e21_V_per_m2": -6.88, "asymmetry": 0.35}}}, "structure": {"cell": {"a": 5.714, "b": 5.678, "c": 5.745, "beta": 114.64}, "sites": [["Co", "4e", 0.2168, 0.0095, 0.2097], ["As", "4e", 0.3431, 0.6274, 0.1382], ["P", "4e", 0.154, 0.1338, 0.8264]], "relaxed_in": "r²SCAN", "starting_structure": "a calculated one from the Alexandria database"}, "ground_state": {"method": "r²SCAN", "program": "dft", "energy_above_hull_meV_per_atom": 0, "magnetic_order": "none"}, "notes_on_the_results": {"notes": ["By Löwdin's projections, As's p orbital along the axis of Vzz holds 1.24 electrons, and the two across it 1.09 each on average. These counts move charge from anions to cations, so they compare only between sites with like neighbours, and to about 0.03 electron. In our tests an imbalance of under 0.2 electron followed the gradient poorly.", "Where the asymmetry is near 1, Vzz's sign and axis say little.", "The remaining notes are on the crystal's structure and ground state.", "At its size, the gap in r²SCAN is typically 20 to 40% too narrow, by our tests, and can be under half the real one."]}, "run_times": {"this_property": ["r²SCAN single point with electric field gradients (12 atoms, 252 k-points): 30 s on 4 vCPUs (AMD EPYC).", "r²SCAN single point (12 atoms, 252 k-points): 32 s on 4 vCPUs (AMD EPYC).", "Together these used 4.1 vCPU-minutes."]}}